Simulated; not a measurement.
{"formula": "BiBO3", "space_group": "P2_1/c", "property": "point defect", "of": {"defect": "Eu on Bi's site"}, "method": {"name": "HSE06 supercell at one k-point, with the atoms held where r²SCAN left them after a search in PBEsol, and corrected for its size", "program": "VASP 6.6.1, with our DFT code for the band gap and the permittivities, and pydefect 0.10.1 for the correction", "known_error": "Levels of a 4f shell weren't checked against measurement, but in r²SCAN Eu's lay 1.1 and 2.9 eV nearer the valence band, in two crystals, than an empirical model of spectra puts them."}, "notes": ["Charges from +2 to −2 were calculated, in a supercell of 80 atoms whose images lie 10.1 Å apart. There, at one mean-value k-point, away from Γ, VASP relaxed 18 defect structures with PBEsol, and then, with r²SCAN, the best at each charge that the defect held. A relaxation stops, often at its first step in the second functional, once it is predicted to gain under 4 meV more in the first or 8 meV in the second, and that gain is counted. One that runs out of steps may have up to 50 meV left. The size correction (after Kumagai and Oba) uses a static permittivity of 12 to 24 by axis.", "Where Eu has a partly filled d or f shell, its levels are less sure, since its structures and spins come from semilocal functionals, and a hybrid too can misplace such a shell. Spin–orbit coupling is left out, though it is strong in the f shell of Eu.", "Each charge's spin was set by Hund's rule. An electron that might trap itself beside it wasn't sought. Only the nearest neighbours are listed, so longer bonds may be left out.", "The remaining notes are on the crystal's structure and ground state.", "With spin–orbit coupling a gap in r²SCAN is usually too narrow, so it needn't be nearer the real one than the gap without."], "caution": "Some of these results are doubtful; see the notes after them.", "values": {"host_band_gap_eV": 4.43, "stable_charges": [0, -1, -2], "transition_levels": [{"charges": "0/-1", "above_valence_band_eV": 2.73, "below_conduction_band_eV": 1.7}, {"charges": "-1/-2", "above_valence_band_eV": 4.06, "below_conduction_band_eV": 0.37}]}, "structure": {"cell": {"a": 6.616, "b": 5.052, "c": 8.321, "beta": 109.25}, "sites": [["Bi", "4e", 0.2414, 0.2395, 0.1237], ["B", "4e", 0.2895, 0.7472, 0.8878], ["O", "4e", 0.1651, 0.6229, 0.4663], ["O", "4e", 0.2614, 0.0223, 0.363], ["O", "4e", 0.4296, 0.615, 0.3281]], "relaxed_in": "r²SCAN", "starting_structure": "a measured one from the Crystallography Open Database"}, "ground_state": {"method": "r²SCAN", "program": "our DFT code", "energy_above_hull_meV_per_atom": 0, "magnetic_order": "none"}, "notes_on_the_results": {"notes": ["VASP then ran HSE06 on three of the defect's structures and on the perfect cell, with the atoms held. Those are the states that were stable in r²SCAN or might become so, with any other spin that lay lowest in PBEsol but that neither of the two could hold, and the hybrid hasn't tested any other charge. The valence-band top is the perfect cell's highest level, moved by r²SCAN's step from its k-point to the true top, and the gap of 4.4 eV is HSE06's by our DFT code. These values leave out spin–orbit coupling, which narrows the ground state's gap by 0.46 eV.", "As the Fermi level rises through the gap, the defect's charge goes from 0 to −1, then −2. (0/−1) lies 2.73 eV above the valence-band top and 1.70 eV below the conduction-band bottom. (−1/−2) lies 4.06 eV above the valence-band top and 0.37 eV below the conduction-band bottom. No positive state was found to be stable in the gap.", "Counting from the valence-band top, the study from r²SCAN's energies, in the same gap, has (0/−1) at 2.46 eV; (−1/−2) at 3.94 eV.", "At a charge of 0, with six unpaired electrons and 99% of the atoms' spin on one Eu, it has 6 O at 2.27 to 2.49 Å, where Bi had 6 O at 2.17 to 2.61 Å. At a charge of −1, with seven unpaired electrons and 99% of the atoms' spin on one Eu, it has 6 O at 2.41 to 2.53 Å, where Bi had 6 O at 2.17 to 2.61 Å. At a charge of −2, with eight unpaired electrons and 90% of the atoms' spin on one Eu, it has 6 O at 2.41 to 2.55 Å, where Bi had 6 O at 2.17 to 2.61 Å.", "In the study in r²SCAN, the last electron at a charge of −2 is bound hardly more deeply, if at all, than one that traps itself in the perfect crystal, which gains 0.75 eV with its self-interaction avoided. So it may belong or pass to the host, and that charge may not be stable. In such a compound of Bi, HSE06's gap may be too wide as well as too narrow, and the levels' depths err with it.", "The remaining notes are on the crystal's structure and ground state.", "Without spin–orbit coupling, a wide gap in r²SCAN of an oxide of Bi is typically within about 10% of the measured edge of absorption."]}, "run_times": {"this_property": ["Our DFT code, r²SCAN single point, 2 runs (20 atoms): 7 s (36 k-points) and 19 s (150 k-points) on 4 vCPUs.", "Our DFT code, HSE06 single point with band energies (20 atoms, 24 k-points, bands at 3 k-points): 1.8 min on 16 vCPUs (Intel Xeon).", "Our DFT code, r²SCAN single point with band energies (20 atoms, 72 k-points, bands at 4 k-points): 21 s on 4 vCPUs (AMD EPYC).", "Our DFT code, r²SCAN DFPT Γ-point phonons, permittivity and Born charges with their ground state (20 atoms, 36 k-points, further k-points of its own for the field's response): 41 s on 16 vCPUs (AMD EPYC).", "pydefect, finite-size charge corrections, 20 runs: 1 to 4 s each on 4 vCPUs, summing to 43 s.", "Its runs, timed or not, include those on the perfect crystal, and the semilocal search for the defect's structures."]}}